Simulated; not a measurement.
{"title": "PH₃(g) → PH₂* + H*, at the two atoms of one dimer (bare Si and bare P) on Si(001)-2×1", "sort": "dissociative adsorption", "process": "epitaxy on Si from the vapour, or its doping, pretreatment or contamination", "equation": "PH₃(g) → PH₂* + H*", "surface": "Si(001)-2×1: rows of dimers, eight to a cell. It is clean. The site is the two atoms of one dimer (Si and P), which are bare. In the equation, * marks a group on the surface.", "molecules": ["phosphine"], "series": [{"series": "dissociative adsorption, as the site's atoms change (reaction: PH₃(g) → PH₂* + H*; crystal: Si; face: (001)-2×1; cover of the other sites: none; site: the two atoms of one dimer)", "what_changes": "the site's atoms", "here": "at the two atoms of one dimer (bare Si and bare P)"}, {"series": "dissociative adsorption, as the reaction changes (crystal: Si; face: (001)-2×1; cover of the other sites: none; at the two atoms of one dimer (bare Si and bare P))", "what_changes": "the reaction", "here": "PH₃(g) → PH₂* + H*"}], "method": {"slab": "The slab has 7 atomic layers, and was built at the bulk's r²SCAN+rVV10 lattice constants. Its lowest two layers are held, as is the underside's ending of H. The top's reconstruction and cover were chosen, and weren't tested against others. For this record DFT relaxed all but the 64 held atoms of the slab's 144 (Si₁₁₁PH₃₂), in a periodic cell of 15.37 by 15.37 Å at 90° (2.36 nm²) that is 25 Å high.", "dft": "Plane-wave PAW DFT in our DFT code, with a cutoff of 510 eV (around which the plane waves fade out), the single k-point (0.25, 0.25), Gaussian smearing of 0.02 eV and a dipole correction. Each gas is one molecule in a box, at the same cutoff. Structures were converged on r²SCAN+rVV10's own forces, to 0.03 eV/Å unless a doubt says otherwise, by our optimiser, in which a learned potential only chooses the next point. Each energy is then a single point with a search for lower electronic states, magnetic ones included. The values in HSE06-D3(BJ), rev-vdW-DF2 and RPBE are such single points on r²SCAN+rVV10's structures, and not those methods' own minima or saddles. RPBE has no dispersion term, so can put a state that dispersion binds, as it does a large adsorbed molecule, far too high.", "search": "Paths were searched with the potential PET-MAD (PET-MAD-S 1.6, learned from r²SCAN without spin), with D3(BJ) added. From 2 choices of reacting atoms it relaxed 312 poses with the bonds half made, tried to climb from 37 of them to saddles, and drove the bonds from 30 other starts, and found 53 paths, repeats included. The choices were of these sorts: PH₂ goes to the Si atom and H to the P atom; PH₂ goes to the P atom and H to the Si atom. Some of those tries were on this slab with its other bare atoms of group IV capped by H, since the potential can let them catch the fragments. A saddle from there was only a first guess on the bare slab. 5 of the lowest paths were then tried in DFT. The record gives one that runs downhill from the gas if there is one, and otherwise the lowest, preferring those without side reactions. Each saddle has a negative curvature in DFT, and was followed down on both sides. A lower path, or another reaction altogether, may exist. Any barrier between the gas and the path's start wasn't searched for in DFT.", "zero_point_terms": "They are harmonic, from the vibrations of 10 atoms at and around the reacting bonds, with all the others held. Each is for r²SCAN+rVV10's own states, and needn't suit a method whose value is between others. ", "warnings": "The optimiser's points go through the program's interface for dynamics, which can warn of a trajectory's energy whenever the search jumps to an unrelated structure. A real change of electronic state at a given structure shows against its single point, and is then listed as a doubt."}, "known_errors": ["This sort of step missed our check against measurements. Against 3 measured activation energies of hydrides' and HCl's sticking on Si(001) and Ge(001), with zero-point terms added and the lowest of our mechanisms for each, r²SCAN+rVV10 was off by 0.33 eV on average (98% of their mean size), and too low in each. On the same structures the error was 0.26 eV (77%) in HSE06-D3(BJ), 0.21 eV (62%) in rev-vdW-DF2, 0.19 eV (57%) in RPBE. An apparent activation energy of sticking is only a rough measure of the saddle's energy from the gas.", "In 94 random steps of this kind, a second search with two to four times the tries found a path more than 0.1 eV lower, or one with no barrier, in 6, where barriers averaged 1.0 eV. Six slower ones hadn't ended, and neither search can find a mechanism that wasn't among its routes.", "On our structures, mostly of non-metals, VASP's single points repeated 133 of r²SCAN+rVV10's barriers to 0.008 eV on average (1% of their mean size), and 159 reaction energies to 0.012 eV (1%). A finer k-mesh moved such values by under 0.01 eV on average (under 1%), and by 0.17 eV at most.", "Energies are electronic ones, extrapolated to no smearing, with no zero-point, thermal or entropy terms and no spin–orbit coupling. They hold for this slab and coverage, and the slab's size wasn't varied for this case."], "doubts": ["Some of these results are doubtful; see the notes after them."], "reacting_bonds": {"site_and_mechanism": "PH₂ goes to the Si atom and H to the P atom", "bonds_to_form": ["P145–Si11", "H146–P12"], "bonds_to_break": ["P145–H146"]}, "outcome": "One saddle was found on the path.", "values": [{"quantity": "barrier", "definition": "The energy of the saddle less that of the adsorbed complex. The path itself starts 0.29 eV above the latter, and no barrier between those two was calculated.", "eV": {"r²SCAN+rVV10": 1.09, "HSE06-D3(BJ)": 1.2, "rev-vdW-DF2": 0.97, "RPBE": 1.0}, "agreement": "The slab's 3 methods with dispersion span 0.23 eV, or 21% of r²SCAN+rVV10's value.", "zero_point_term_to_add_eV": {"r²SCAN+rVV10": -0.1}}, {"quantity": "saddle's energy from the gas", "definition": "The energy of the saddle less that of the reactants apart. It's negative where the saddle lies below the gas's level.", "eV": {"r²SCAN+rVV10": -0.12, "HSE06-D3(BJ)": -0.14, "rev-vdW-DF2": -0.09, "RPBE": 0.35}, "agreement": "The slab's 3 methods with dispersion agree on the sign, and span 0.05 eV, or 42% of r²SCAN+rVV10's value. RPBE, without dispersion, has the opposite sign to r²SCAN+rVV10.", "zero_point_term_to_add_eV": {"r²SCAN+rVV10": 0.0}}, {"quantity": "reverse barrier", "definition": "The energy of the saddle less that of the path's end.", "eV": {"r²SCAN+rVV10": 1.37, "HSE06-D3(BJ)": 1.43, "rev-vdW-DF2": 1.32, "RPBE": 1.35}, "agreement": "The slab's 3 methods with dispersion span 0.11 eV, or 8% of r²SCAN+rVV10's value.", "zero_point_term_to_add_eV": {"r²SCAN+rVV10": -0.08}}, {"quantity": "adsorption energy", "definition": "The energy of the adsorbed complex less that of the reactants apart. It's negative where the gas binds, before it reacts. Only places near the reacting sites were searched.", "eV": {"r²SCAN+rVV10": -1.21, "HSE06-D3(BJ)": -1.34, "rev-vdW-DF2": -1.06, "RPBE": -0.65}, "agreement": "The slab's 3 methods with dispersion agree on the sign, and span 0.28 eV, or 23% of r²SCAN+rVV10's value. RPBE, without dispersion, has the same sign as r²SCAN+rVV10.", "zero_point_term_to_add_eV": {"r²SCAN+rVV10": 0.09}}, {"quantity": "reaction energy", "definition": "The energy of the path's end less that of the reactants apart. It's negative where the step releases energy. The product is the minimum in which this path ends, and may not be the lowest.", "eV": {"r²SCAN+rVV10": -1.49, "HSE06-D3(BJ)": -1.57, "rev-vdW-DF2": -1.41, "RPBE": -1.0}, "agreement": "The slab's 3 methods with dispersion agree on the sign, and span 0.16 eV, or 11% of r²SCAN+rVV10's value. RPBE, without dispersion, has the same sign as r²SCAN+rVV10.", "zero_point_term_to_add_eV": {"r²SCAN+rVV10": 0.07}}], "rate_constants": {"about": "log₁₀ of rates in s⁻¹ over one saddle at one site, by harmonic transition-state theory. Each takes its method's energies, and r²SCAN+rVV10's quantum vibrations of the atoms that the zero-point terms cover, with those under 50 cm⁻¹ raised to that. The spread is that of the methods with dispersion. It isn't the whole error, since tunnelling, other paths, anharmonic motion and the other atoms' entropy are left out. None is given where a barrier is too low for the theory, or from a molecule that the method binds by under 3kT. They haven't been checked against measurements, and aren't rates of growth or etching.", "tables": [{"of": "From the gas over the saddle. It's for a free site and an ideal gas at 1 Torr, and holds while adsorbed molecules mostly desorb again. None is given where they would mostly fill the site.", "rates": [{"celsius": 400, "log10_per_second": {"r²SCAN+rVV10": 3.0, "HSE06-D3(BJ)": 3.1, "rev-vdW-DF2": 2.8, "RPBE": -0.5}, "spread_in_decades": 0.3}, {"celsius": 600, "log10_per_second": {"r²SCAN+rVV10": 2.9, "HSE06-D3(BJ)": 3.0, "rev-vdW-DF2": 2.7, "RPBE": 0.2}, "spread_in_decades": 0.3}, {"celsius": 800, "log10_per_second": {"r²SCAN+rVV10": 2.9, "HSE06-D3(BJ)": 3.0, "rev-vdW-DF2": 2.8, "RPBE": 0.7}, "spread_in_decades": 0.2}, {"celsius": 1000, "log10_per_second": {"r²SCAN+rVV10": 2.9, "HSE06-D3(BJ)": 3.0, "rev-vdW-DF2": 2.8, "RPBE": 1.1}, "spread_in_decades": 0.2}]}, {"of": "From the adsorbed complex over the saddle. The molecule can desorb instead, so this doesn't rank gases by how readily they react. ", "rates": [{"celsius": 400, "log10_per_second": {"r²SCAN+rVV10": 5.0, "HSE06-D3(BJ)": 4.2, "rev-vdW-DF2": 5.9, "RPBE": 5.7}, "spread_in_decades": 1.7}, {"celsius": 600, "log10_per_second": {"r²SCAN+rVV10": 6.8, "HSE06-D3(BJ)": 6.1, "rev-vdW-DF2": 7.5, "RPBE": 7.3}, "spread_in_decades": 1.4}, {"celsius": 800, "log10_per_second": {"r²SCAN+rVV10": 7.9, "HSE06-D3(BJ)": 7.4, "rev-vdW-DF2": 8.5, "RPBE": 8.3}, "spread_in_decades": 1.1}, {"celsius": 1000, "log10_per_second": {"r²SCAN+rVV10": 8.6, "HSE06-D3(BJ)": 8.2, "rev-vdW-DF2": 9.1, "RPBE": 9.0}, "spread_in_decades": 0.9}]}, {"of": "Backwards from the path's end over the saddle.", "rates": [{"celsius": 400, "log10_per_second": {"r²SCAN+rVV10": 2.9, "HSE06-D3(BJ)": 2.5, "rev-vdW-DF2": 3.3, "RPBE": 3.1}, "spread_in_decades": 0.8}, {"celsius": 600, "log10_per_second": {"r²SCAN+rVV10": 5.2, "HSE06-D3(BJ)": 4.8, "rev-vdW-DF2": 5.5, "RPBE": 5.3}, "spread_in_decades": 0.7}, {"celsius": 800, "log10_per_second": {"r²SCAN+rVV10": 6.6, "HSE06-D3(BJ)": 6.3, "rev-vdW-DF2": 6.9, "RPBE": 6.7}, "spread_in_decades": 0.6}, {"celsius": 1000, "log10_per_second": {"r²SCAN+rVV10": 7.6, "HSE06-D3(BJ)": 7.4, "rev-vdW-DF2": 7.8, "RPBE": 7.7}, "spread_in_decades": 0.4}]}]}, "notes": ["HSE06-D3(BJ)'s values are less sure, since the program warned of the surface before the step, the saddle, the path's end and the adsorbed complex (dispersion reference change, gap may close)."], "states": {"about": "All of these are r²SCAN+rVV10's, unless a key names another method. An atom's number is its place in the cell, and a bonded neighbour is any atom within about 1.3 times the sum of the covalent radii, which at a saddle can be a mere contact. Energies count from the surface before the step, with any arriving gas far away. An imaginary wavenumber is from DFT's curvature along a direction that the optimiser's model gave, so its size is a lower limit. Stiff vibrations are the harmonic ones above 1300 cm⁻¹, of the atoms around the reacting bonds alone. Bader's charges are left out where their basins were doubtful, and on a slab with covalent bonds between like atoms, where their signs can mislead. Löwdin's are on another scale, and are too positive by the electrons that their orbitals miss, as their mean shows. Atoms' moments are Hirshfeld's. A slab's gap and edges are those of the whole thin slab at its k-points, surface states and underside included, so they aren't the material's own. Those points omit Γ, so they can overstate even the slab's gap, and serve only to compare states. Where a molecule has no bound empty level, its LUMO is a state of its box. The dipole is the whole cell's, and is positive where its positive end is on top.", "in_order": [{"state": "the surface before the step", "is": "a minimum", "bonded_neighbours_Å": {"Si11": "P12 2.30, Si23 2.36, Si27 2.36", "P12": "Si11 2.30, Si28 2.32, Si24 2.32"}, "loewdin_charges_e": {"Si11": 0.16, "P12": -0.16, "mean of all atoms": 0.04}, "moments_muB": {"cell": 1.0, "Si11": 0.55}, "gap_eV": {"r²SCAN+rVV10": 0.59, "HSE06-D3(BJ)": 0.95}, "band_edges_from_the_vacuum_eV": {"r²SCAN+rVV10": {"highest_filled": -5.33, "lowest_empty": -4.73}, "HSE06-D3(BJ)": {"highest_filled": -5.48, "lowest_empty": -4.53}}, "dipole_e_Å": -0.34}, {"state": "the arriving gas", "is": "a molecule of PH₃", "lengths_Å": {"P145–H146": 1.42}, "stiff_vibrations_per_cm": [2395, 2403, 2405], "bonded_neighbours_Å": {"P145": "H146 1.42, H147 1.42, H148 1.42", "H146": "P145 1.42"}, "loewdin_charges_e": {"P145": 0.06, "H146": 0.04, "mean of all atoms": 0.05}, "homo_lumo_gap_eV": {"r²SCAN+rVV10": 6.77, "HSE06-D3(BJ)": 6.92}}, {"state": "the adsorbed complex", "is": "a minimum off the path, the lowest that was found with the gas whole, which may lie at another site", "energy_eV": -1.21, "lengths_Å": {"P145–H146": 1.41, "P145–Si15": 2.29, "P145–Si31": 3.63}, "stiff_vibrations_per_cm": [2378, 2455, 2469], "bonded_neighbours_Å": {"Si15": "P145 2.29, Si27 2.35, Si31 2.36, Si16 2.41", "Si31": "Si47 2.34, Si15 2.36, Si3 2.38, Si46 2.39", "P145": "H147 1.41, H148 1.41, H146 1.41, Si15 2.29", "H146": "P145 1.41"}, "loewdin_charges_e": {"Si15": 0.11, "Si31": 0.03, "P145": 0.47, "H146": 0.07, "mean of all atoms": 0.04}, "moments_muB": {"cell": 1.0, "Si11": 0.56}, "gap_eV": {"r²SCAN+rVV10": 0.58, "HSE06-D3(BJ)": 0.95}, "dipole_e_Å": 0.18, "other_bonds_since_the_reactants": "Si15–P145 formed"}, {"state": "the path's start", "is": "a minimum", "energy_eV": -0.92, "lengths_Å": {"P145–Si11": 2.3, "H146–P12": 3.72, "P145–H146": 1.41}}, {"state": "the saddle", "is": "a saddle", "energy_eV": -0.12, "lengths_Å": {"P145–Si11": 2.29, "H146–P12": 1.91, "P145–H146": 1.6}, "angles_deg": {"H146–P145–Si11": 82, "P145–H146–P12": 119}, "imaginary_wavenumber_per_cm": 967, "stiff_vibrations_per_cm": [1450, 2339, 2450], "bonded_neighbours_Å": {"Si11": "P145 2.29, P12 2.33, Si27 2.35, Si23 2.35", "P12": "Si28 2.32, Si24 2.32, Si11 2.33", "P145": "H147 1.41, H148 1.42, H146 1.60, Si11 2.29", "H146": "P145 1.60"}, "loewdin_charges_e": {"Si11": 0.22, "P12": -0.11, "P145": 0.26, "H146": 0.09, "mean of all atoms": 0.04}, "moments_muB": {"cell": -1.0, "Si4": -0.17, "Si7": -0.15, "Si15": -0.15}, "gap_eV": {"r²SCAN+rVV10": 0.12, "HSE06-D3(BJ)": 0.22}, "dipole_e_Å": 0.15}, {"state": "the path's end", "is": "a minimum", "energy_eV": -1.49, "lengths_Å": {"P145–Si11": 2.26, "H146–P12": 1.42, "P145–H146": 3.38}, "stiff_vibrations_per_cm": [2366, 2374, 2376], "bonded_neighbours_Å": {"Si11": "P145 2.26, P12 2.35, Si23 2.36, Si27 2.36", "P12": "H146 1.42, Si28 2.33, Si24 2.33, Si11 2.35", "P145": "H147 1.42, H148 1.42, Si11 2.26", "H146": "P12 1.42"}, "loewdin_charges_e": {"Si11": 0.25, "P12": 0.14, "P145": 0.01, "H146": 0.07, "mean of all atoms": 0.04}, "moments_muB": {"cell": 1.0, "Si4": 0.18, "Si15": 0.15, "Si7": 0.14}, "gap_eV": {"r²SCAN+rVV10": 0.13, "HSE06-D3(BJ)": 0.22}, "dipole_e_Å": -0.17}]}, "structures": {"about": "Positions in Å of the reacting groups and the atoms that hold them, with the vacuum along +z. The slab is periodic in its plane, so two bonded atoms may be printed a cell apart. The minima and saddles are r²SCAN+rVV10's.", "the path's start": "Si11 8.69 7.69 14.67; P12 10.95 7.69 15.00; Si23 7.80 5.74 13.70; Si24 11.38 5.77 13.75; Si27 7.80 9.64 13.70; Si28 11.38 9.61 13.75; P145 8.11 7.70 16.89; H146 8.56 6.60 17.64; H147 8.60 8.80 17.63; H148 6.73 7.73 17.19", "the saddle": "Si11 8.57 7.68 14.76; P12 10.90 7.69 14.87; Si23 7.79 5.73 13.72; Si24 11.38 5.72 13.74; Si27 7.79 9.63 13.72; Si28 11.39 9.66 13.74; P145 8.80 7.61 17.04; H146 10.33 7.35 16.66; H147 8.85 8.95 17.46; H148 7.75 7.10 17.86", "the path's end": "Si11 8.48 7.69 14.92; P12 10.83 7.69 14.75; Si23 7.80 5.77 13.72; Si24 11.39 5.67 13.72; Si27 7.80 9.60 13.72; Si28 11.38 9.71 13.72; P145 8.07 7.51 17.14; H146 11.28 7.69 16.09; H147 8.20 8.91 17.39; H148 6.66 7.59 16.94"}, "notes_on_the_results": {"doubts": ["In the adsorbed complex the molecule is bonded to Si15, outside the named site. So a value that counts from or to that complex isn't this site's own.", "Another proposed path, which might be lower, came to nothing in DFT. A fragment took another site first."]}, "run_times": ["relaxations with the learned potential PET-MAD and D3(BJ) (144 atoms): 82 s on 8 vCPUs (AMD EPYC).", "r²SCAN+rVV10 relaxation in our DFT code, with the learned potential PET-MAD choosing the steps, 6 runs (144 to 148 atoms): 198 to 685 s each on 16 vCPUs (AMD EPYC).", "r²SCAN+rVV10 single point in our DFT code, with a search for lower electronic states, 9 runs (144 to 148 atoms): 94 to 1,082 s each on 16 vCPUs (AMD EPYC, Intel Xeon).", "search for the step's paths with the learned potential PET-MAD and D3(BJ), 3 runs (148 to 162 atoms): 2,570 to 3,448 s each on 16 vCPUs (AMD EPYC, Intel Xeon).", "r²SCAN+rVV10 relaxation of a molecule in our DFT code, with the learned potential PET-MAD choosing the steps, 2 runs (4 atoms): 12 to 22 s each on 8 vCPUs (AMD EPYC).", "r²SCAN+rVV10 single point of a molecule in our DFT code, with a search for lower electronic states (4 atoms): 16 s on 8 vCPUs (AMD EPYC).", "r²SCAN+rVV10 search for saddles and their ends in our DFT code, with the learned potential PET-MAD choosing the steps (148 atoms): 35,849 s on 16 vCPUs (AMD EPYC).", "rev-vdW-DF2 single point of a molecule in our DFT code, with a search for lower electronic states (4 atoms): 9 s on 8 vCPUs (AMD EPYC).", "RPBE single point of a molecule in our DFT code, with a search for lower electronic states (4 atoms): 6 s on 8 vCPUs (AMD EPYC).", "HSE06-D3(BJ) single point of a molecule in our DFT code, with a search for lower electronic states (4 atoms): 10 s on 8 vCPUs (AMD EPYC).", "rev-vdW-DF2 single point in our DFT code, with a search for lower electronic states (144 atoms): 79 s on 16 vCPUs (AMD EPYC).", "RPBE single point in our DFT code, with a search for lower electronic states (144 atoms): 67 s on 16 vCPUs (AMD EPYC).", "HSE06-D3(BJ) single point in our DFT code, with a search for lower electronic states (144 atoms): 19 s on one H200.", "rev-vdW-DF2 single points on 3 structures in our DFT code, with a search for lower electronic states (148 atoms): 1,045 s on 16 vCPUs (Intel Xeon).", "RPBE single points on 3 structures in our DFT code, with a search for lower electronic states (148 atoms): 405 s on 16 vCPUs (AMD EPYC).", "HSE06-D3(BJ) single points on 3 structures in our DFT code, with a search for lower electronic states (148 atoms): 2,812 s on 16 vCPUs (Intel Xeon).", "r²SCAN+rVV10 force constants by finite differences in our DFT code, 4 runs (144 to 148 atoms): 728 to 2,272 s each on 16 vCPUs (AMD EPYC, Intel Xeon).", "r²SCAN+rVV10 force constants by finite differences in our DFT code (4 atoms): 36 s on 8 vCPUs (AMD EPYC)."]}